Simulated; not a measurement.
{"property": "XPS core-level shifts at a defect", "host": "zinc-blende GaP", "formula": "GaP", "space_group": "F-43m", "defect": "N on a site of P next to a vacancy of P", "symbol": "N_P–v_P(+1)", "charge": 1, "series": ["Core-level shifts of N in zinc-blende GaP", "Core-level shifts of the host's atoms around a guest on a site of P next to a vacancy of P in zinc-blende GaP"], "method": "Every value is calculated by DFT, and not measured, in the plane-wave PAW program VASP 6.6.1. The cell has 216 sites, on a lattice from r²SCAN in our DFT code, with one mean-value k-point, a cutoff of 410 eV, a finer grid for the density than usual and the PAW files Ga_GW, N and P_GW. The Ga that gets a hole has Ga_d_GW instead, whose d shell is in the valence, both with the hole and without, but not in the relaxation or the table of atoms. The start is the lowest state of this charge in an earlier search of many sites, shapes and spins, in r²SCAN and HSE06. Its relaxation is in the meta-GGA r²SCAN, as a closed shell. That state's bonds, charges and core levels are used to choose at most three atoms, within 5.5 Å of the defect. On that structure, r²SCAN, the screened hybrid HSE06 and the GGA PBEsol give each one's binding energy as the difference of two total energies (ΔSCF), without and with a whole core hole. Its electron leaves the cell, the valence electrons relax, and the atoms and the other core electrons are held. The hole has no spin, and there is no spin–orbit coupling. Such an energy holds a constant of the PAW file, so only its shift is given, from a reference in the same supercell. Our own code aligns each cell with the perfect one by its far atoms' core levels, and takes out the potential of a charged defect's images, as Kumagai and Oba's point charges (Phys. Rev. B 89, 195205) in the crystal's calculated static permittivity. Bader charges are from critic2, with the smooth valence density summed in the whole density's basins, so they can differ from all-electron ones. The warm-ups start from neutral atoms' density, which in a charged cell draws a harmless warning from VASP's mixer (BRMIX).", "definitions": "A positive shift is to a higher binding energy. It's that between two peaks of one sample, with one Fermi level, in the limit of few defects. A defect that moves the Fermi level also moves all the peaks together, which isn't counted. A charged defect's own potential is counted, with no screening by free carriers or by a nearby defect of the other sign. The initial-state part is from the Kohn–Sham core level in the ground state, and the screening part is the rest, which is negative where the electrons screen the hole better than at the reference. The final state is the one that an SCF with a closed shell reached, and there are no satellites, widths or intensities. Few atoms lie beside a dilute defect, so a shift doesn't show that its peak could be seen. A small v is a vacancy.", "lab_check": "This method missed its lab check, whose mark was a mean miss of 25%. On 36 shifts of a host's atom with one or two known bonds changed, r²SCAN's mean miss was 0.63 eV, or 56% of the measured shifts' mean size (59% in HSE06 and 52% in PBEsol). Of the 34 that were measured at 0.3 eV or more, it gave 33 the right sign and 1 almost no shift, but it gave the smaller shift of Si–H in silicon the wrong sign. All are lines of O, C, Si, Ge or As, so no metal's line was checked, and none was measured at a lone defect in a bulk crystal. They are of the same bond at a surface, at an interface or in a film, where its strain, screening and charge differ. Our shift was too large in 13 of the 14 where our defect was charged (mostly O–H), and too small in 15 of the 22 where it was neutral. On 6 shifts between two forms of a guest, mostly in heavily doped or implanted samples, r²SCAN's mean miss was 2.55 eV (89%), with every sign right. Most of that miss is from two shifts in SiO₂ between forms of opposite charge, which it made about 2.5 times too large.", "known_error": "In our tests in r²SCAN, a cell about twice as large moved 35 shifts at 16 charged defects by a mean 0.02 eV (1.5% of their mean size) and at most 0.08, and 12 shifts at 6 neutral ones by a mean 0.04 eV (6%) and at most 0.15, at a deep defect in silicon. A cutoff of 600 eV with harder PAW files for the light elements moved 20 shifts by a mean 0.01 eV (0.7%). Like atoms' core levels in the perfect cells differ by up to 0.04 eV, and mostly by under 0.01, so a shift of under 0.1 eV means little. Searching 61 defects again, with three times the random moves, found a lower state at 7 of their 183 stable charges (4%).", "notes": ["With one k-point, atoms that should be alike beside a deep defect in silicon can differ in their places and shifts, and the most shifted of them is the one given. This host has shown the same error.", "In our tests on a few gas molecules, the frozen core of this PAW file for P made P 2p shifts about 8% larger than all-electron ΔSCF's in PySCF."], "lines": [{"line": "N 1s", "atom": "N1", "which": "the defect's own N", "neighbours_in_r²SCAN": "4 Ga at 1.96 to 2.09 Å", "Bader_charge_in_r²SCAN_e": -1.35, "against": "the line of N_P(0) in the same crystal", "shift_eV": {"r²SCAN": 0.43, "HSE06": 0.45, "PBEsol": 0.39}, "agreement_between_methods": "The three methods agree on the sign. They span 0.06 eV, or 14% of their mean size.", "parts_in_r²SCAN_eV": {"initial_state": 0.45, "screening": -0.02}, "alignment_and_images_included_in_r²SCAN_eV": 0.16, "reference_sites_in_r²SCAN": [{"neighbours": "4 Ga at 2.05 to 2.06 Å", "Bader_charge_e": -1.36}]}, {"line": "Ga 2p", "atom": "Ga2", "which": "the Ga whose bonds the defect changes most, or one of several such, which is on or near a site of its own, 2.0 Å from the nearest part of the defect", "neighbours_in_r²SCAN": "1 N at 1.96 Å and 2 P at 2.34 Å", "Bader_charge_in_r²SCAN_e": 0.94, "against": "the line of Ga in the perfect crystal", "shift_eV": {"r²SCAN": 1.09, "HSE06": 1.18, "PBEsol": 0.98}, "agreement_between_methods": "The three methods agree on the sign. They span 0.20 eV, or 18% of their mean size.", "parts_in_r²SCAN_eV": {"initial_state": 1.03, "screening": 0.06}, "alignment_and_images_included_in_r²SCAN_eV": 0.12, "reference_sites_in_r²SCAN": [{"neighbours": "4 P at 2.36 Å", "Bader_charge_e": 0.8}]}, {"line": "P 2p", "atom": "P17", "which": "of the P at and around the defect, the one with the largest initial-state shift, which is on or near a site of its own, 3.8 Å from the nearest part of the defect", "neighbours_in_r²SCAN": "4 Ga at 2.34 to 2.40 Å", "Bader_charge_in_r²SCAN_e": -0.79, "against": "the line of P in the perfect crystal", "shift_eV": {"r²SCAN": 0.48, "HSE06": 0.49, "PBEsol": 0.44}, "agreement_between_methods": "The three methods agree on the sign. They span 0.05 eV, or 11% of their mean size.", "parts_in_r²SCAN_eV": {"initial_state": 0.52, "screening": -0.04}, "alignment_and_images_included_in_r²SCAN_eV": 0.11, "reference_sites_in_r²SCAN": [{"neighbours": "4 Ga at 2.36 Å", "Bader_charge_e": -0.8}]}], "structure_in_r²SCAN": {"shape": "One N lies on a 4-fold site of P, with 4 Ga at 1.96 to 2.09 Å. A 4-fold site of P is empty, 3.93 Å from the N.", "largest_force_eV_per_Å": 0.02, "triplet_above_the_closed_shell_at_this_structure_and_k_point_eV": 1.58, "references": {"N_P(0)": "One N lies on a 4-fold site of P, with 4 Ga at 2.05 to 2.06 Å."}, "primitive_cell_Å": ["2.7260 -2.7260 0.0000", "-2.7260 0.0000 -2.7260", "2.7260 2.7260 0.0000"], "supercell_matrix": [[-3, -6, -3], [-3, 0, 3], [-3, 0, -3]], "nearest_image_Å": 16.4}, "run_times": ["r²SCAN relaxation in VASP, with core levels and a triplet's single point, 2 runs (215 to 216 atoms): 1,412 to 1,683 s each on 16 vCPUs (AMD EPYC, Intel Xeon).", "r²SCAN relaxation of the perfect cell in VASP, with core levels (216 atoms): 505 s on 16 vCPUs (AMD EPYC).", "r²SCAN single point in VASP, and its Bader charges in critic2, 3 runs (215 to 216 atoms): 823 to 1,510 s each on 16 vCPUs (AMD EPYC).", "r²SCAN single points without a core hole and with each, in VASP, from a semilocal warm-up, 5 runs (215 to 216 atoms): 912 to 1,403 s each on 16 vCPUs (AMD EPYC, Intel Xeon).", "HSE06 single point without a core hole, in VASP, from a semilocal warm-up, 5 runs (215 to 216 atoms): 1,713 to 2,144 s each on 16 vCPUs (AMD EPYC, Intel Xeon).", "HSE06 single point with a core hole, in VASP, from a semilocal warm-up, 6 runs (215 to 216 atoms): 1,315 to 2,580 s each on 16 vCPUs (AMD EPYC, Intel Xeon).", "PBEsol single points without a core hole and with each, in VASP, from a semilocal warm-up, 5 runs (215 to 216 atoms): 366 to 727 s each on 16 vCPUs (AMD EPYC, Intel Xeon).", "PBEsol single point without a core hole, in VASP, from a semilocal warm-up (216 atoms): 176 s on 16 vCPUs (Intel Xeon)."]}